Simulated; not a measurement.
{"formula": "KBeScF6", "space_group": "P2_1/m", "property": "electric field gradients and quadrupole couplings", "method": {"name": "r²SCAN", "program": "dft", "known_error": "In our tests on 74 crystals, 83 quadrupole couplings of various elements lay typically 10% from the measured ones, and within 25% four times in five, though small ones can be far off."}, "notes": ["The gradients are for atoms at rest. Vzz is the tensor's principal value of largest size. A coupling is the size of eQVzz/h, for the isotope's tabulated quadrupole moment Q (Stone, IAEA, INDC(NDS)-0833, 2021). A site's number counts its element's sites in the structure's order.", "The remaining notes are on the crystal's structure and ground state.", "The gap of a halide in r²SCAN is typically 25 to 35% too narrow, by our tests."], "caution": "Some of these results are doubtful; see the notes after them.", "structure": {"cell": {"a": 6.322, "b": 5.476, "c": 6.654, "beta": 113.23}, "sites": [["K", "2e", 0.0648, 0.25, 0.2033], ["Be", "2e", 0.7666, 0.25, 0.54], ["Sc", "2e", 0.3954, 0.25, 0.8256], ["F", "2e", 0.5536, 0.25, 0.5942], ["F", "2e", 0.988, 0.25, 0.752], ["F", "4f", 0.2315, 0.5226, 0.6002], ["F", "4f", 0.3321, 0.4992, 0.0387]], "relaxed_in": "r²SCAN", "starting_structure": "a guess, made by putting other elements into another crystal's structure, and relaxing or resizing it with learned potentials"}, "values": {"sites": {"K": {"Vzz_1e21_V_per_m2": 0.64, "asymmetry": 0.37, "isotope": "39K", "quadrupole_coupling_size_MHz": 0.937, "highest_NQR_line_MHz": 0.479}, "Be": {"Vzz_1e21_V_per_m2": 0.139, "asymmetry": 0.76, "isotope": "9Be", "quadrupole_coupling_size_MHz": 0.178, "highest_NQR_line_MHz": 0.097}, "Sc": {"Vzz_1e21_V_per_m2": -2.26, "asymmetry": 0.95, "Vzz_axis": "along b", "isotope": "45Sc", "quadrupole_coupling_size_MHz": 12.0, "highest_NQR_line_MHz": 2.33}, "F1": {"Vzz_1e21_V_per_m2": 8.93, "asymmetry": 0.25}, "F2": {"Vzz_1e21_V_per_m2": 6.66, "asymmetry": 0.18}, "F3": {"Vzz_1e21_V_per_m2": 8.5, "asymmetry": 0.23}, "F4": {"Vzz_1e21_V_per_m2": 4.12, "asymmetry": 0.35}}}, "ground_state": {"method": "r²SCAN", "program": "dft", "energy_above_hull_meV_per_atom": 0, "magnetic_order": "none"}, "notes_on_the_results": {"notes": ["Where the asymmetry is near 1, Vzz's sign and axis say little."]}, "run_times": {"this_property": ["r²SCAN single point with electric field gradients (18 atoms, 192 k-points): 4 s on 16 vCPUs (AMD EPYC)."]}}